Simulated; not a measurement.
{"formula": "Zr3Bi", "space_group": "P2_1/m", "property": "electric field gradients and quadrupole couplings", "method": {"name": "r²SCAN", "program": "dft", "known_error": "In our tests on 74 crystals, 83 quadrupole couplings of various elements lay typically 10% from the measured ones, and within 25% four times in five, though small ones can be far off."}, "notes": ["The gradients are for atoms at rest. Vzz is the tensor's principal value of largest size. A coupling is the size of eQVzz/h, for the isotope's tabulated quadrupole moment Q (Stone, IAEA, INDC(NDS)-0833, 2021, and for Bi arXiv:2503.19488). A site's number counts its element's sites in the structure's order. The gradients are calculated with harder PAW data than usual, which can change the gradients at elements other than Bi by about a tenth.", "Spin–orbit coupling is left out, which can move the gradients at and beside Bi. In our tests it moved some heavy elements' by next to nothing, and Bi's in Bi₂Se₃ by over half."], "caution": "Some of these results are doubtful; see the notes after them.", "values": {"sites": {"Zr1": {"Vzz_1e21_V_per_m2": -4.8, "asymmetry": 0.78, "isotope": "91Zr", "quadrupole_coupling_size_MHz": 20.4, "highest_NQR_line_MHz": 5.61}, "Zr2": {"Vzz_1e21_V_per_m2": 11.8, "asymmetry": 0.31, "isotope": "91Zr", "quadrupole_coupling_size_MHz": 50.0, "highest_NQR_line_MHz": 14.7}, "Zr3": {"Vzz_1e21_V_per_m2": -5.1, "asymmetry": 0.1, "isotope": "91Zr", "quadrupole_coupling_size_MHz": 21.7, "highest_NQR_line_MHz": 6.5}, "Bi": {"Vzz_1e21_V_per_m2": -17.1, "asymmetry": 0.91, "Vzz_axis": "along b", "isotope": "209Bi", "quadrupole_coupling_size_MHz": 174, "highest_NQR_line_MHz": 27.0}}}, "structure": {"cell": {"a": 6.698, "b": 3.944, "c": 7.765, "beta": 109.84}, "sites": [["Zr", "2e", 0.0621, 0.25, 0.3762], ["Zr", "2e", 0.2995, 0.25, 0.8907], ["Zr", "2e", 0.5967, 0.25, 0.384], ["Bi", "2e", 0.7511, 0.25, 0.8295]], "relaxed_in": "r²SCAN", "starting_structure": "a calculated one from the Alexandria database"}, "ground_state": {"method": "r²SCAN", "program": "dft", "energy_above_hull_meV_per_atom": 55, "magnetic_order": "none"}, "notes_on_the_results": {"notes": ["By Löwdin's projections, Bi's p orbital along the axis of Vzz holds 1.25 electrons, and the two across it 1.23 each on average. These counts move charge from anions to cations, so they compare only between sites with like neighbours, and to about 0.03 electron. In our tests an imbalance of under 0.2 electron followed the gradient poorly.", "At Zr1, Zr2 and Zr3, a coarser mesh of k-points may change the gradient by up to a quarter, or by 0.04 × 10²¹ V/m² where it is small.", "Where the asymmetry is near 1, Vzz's sign and axis say little.", "The remaining notes are on the crystal's structure and ground state.", "The crystal lies 55 meV per atom above another structure of this formula, one from the Materials Project in space group I-4."]}, "run_times": {"this_property": ["r²SCAN single point with electric field gradients, 2 runs (8 atoms, 800 eV cutoff): 46 s (2,080 k-points) and 66 s (896 k-points) on 16 vCPUs.", "r²SCAN single point (8 atoms, 480 k-points): 12 s on 16 vCPUs (AMD EPYC).", "Together these used 33 vCPU-minutes."]}}